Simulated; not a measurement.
{"formula": "Cu2ZnSnSe4", "space_group": "I-42m", "property": "point defect", "of": {"defect": "Al on Sn's site"}, "method": {"name": "HSE06 supercell at one k-point, with the atoms held where r²SCAN left them after a search in PBEsol, and corrected for its size", "program": "VASP 6.6.1, with our DFT code for the band gap and the permittivities, and pydefect 0.10.1 for the correction", "known_error": "Only two deep acceptors' levels were checked, which were 0.06 and 0.13 eV deeper than measured; those tests had no host whose gap r²SCAN closes."}, "notes": ["Charges from +1 to −1 were calculated, in a supercell of 48 atoms whose images lie 10.7 Å apart. There, at one mean-value k-point, away from Γ, VASP relaxed six defect structures with PBEsol, and then, with r²SCAN, the best at each charge that the defect held. A relaxation stops, often at its first step in the second functional, once it is predicted to gain under 4 meV more in the first or 8 meV in the second, and that gain is counted. One that runs out of steps may have up to 50 meV left. The size correction (after Kumagai and Oba) uses a static permittivity of 10.5 to 11.1 by axis, from our DFT code's perturbation theory with r²SCAN. That functional gives this crystal next to no gap, so the permittivity is a rough one, from a coarse k-mesh that avoids the points of high symmetry, and with the response to a field in HSE06.", "A shallow level's depth isn't the hybrid's own, since the model takes its mass and permittivity from the study in r²SCAN.", "The values leave out spin–orbit coupling.", "The remaining notes are on the crystal's structure and ground state.", "r²SCAN puts Cu's and Ag's filled d levels too high, so such a compound's gap is typically 0.6 to 1.1 eV too narrow, and can close."], "caution": "Some of these results are doubtful; see the notes after them.", "values": {"host_band_gap_eV": 0.61, "stable_charges": [0, -1], "transition_levels": [{"charges": "0/-1", "above_valence_band_eV": 0.05, "below_conduction_band_eV": 0.56, "kind": "shallow acceptor"}]}, "structure": {"cell": {"a": 5.69, "c": 11.417}, "sites": [["Cu", "4d", 0, 0.5, 0.25], ["Zn", "2a", 0, 0, 0], ["Sn", "2b", 0, 0, 0.5], ["Se", "8i", 0.2411, 0.2411, 0.1342]], "relaxed_in": "r²SCAN", "starting_structure": "a calculated one from the Materials Project"}, "ground_state": {"method": "r²SCAN", "program": "our DFT code", "energy_above_hull_meV_per_atom": 9, "magnetic_order": "none"}, "notes_on_the_results": {"notes": ["VASP then ran HSE06 on two of the defect's structures and on the perfect cell, with the atoms held. Those are the states that were stable in r²SCAN or might become so, and the hybrid hasn't tested any other charge. The valence-band top is the perfect cell's highest level, moved by r²SCAN's step from its k-point to the true top, and the gap of 0.6 eV is HSE06's by our DFT code.", "As the Fermi level rises through the gap, the defect's charge goes from 0 to −1. (0/−1) is shallow: no deeper state of its hole was found, and a hydrogen-like model with a calculated band mass of 0.43 free-electron masses binds it by roughly 0.05 eV. No positive state was found to be stable in the gap.", "Counting from the valence-band top, the study from r²SCAN's energies, in the same gap, has (0/−1) shallow, about 0.05 eV from the valence-band top by a hydrogen-like model.", "At a charge of −1, it has 4 Se at 2.42 Å, where Sn had 4 Se at 2.59 Å.", "With so narrow a gap in r²SCAN the bands are far from parabolic, so the band mass is rough, and so is a shallow level's depth. Only the nearest neighbours are listed, so longer bonds may be left out.", "In r²SCAN the crystal's bands meet or nearly do, so its step to the valence-band top is rough.", "Another form of this crystal is 4 meV per atom lower, so this one may be unstable to a distortion that this supercell can't hold."]}, "run_times": {"this_property": ["Our DFT code, r²SCAN single point (8 atoms, 75 k-points): 9 s on 4 vCPUs (AMD EPYC).", "Our DFT code, HSE06 single point with band energies, 2 runs (8 atoms, 75 k-points): 49 s (bands at 2 k-points) and 58 s (bands at 3 k-points) on 16 vCPUs (AMD EPYC).", "Our DFT code, HSE06 single point (8 atoms, 75 k-points): 31 s on 16 vCPUs (AMD EPYC).", "Our DFT code, r²SCAN single point with band energies (8 atoms, 5×5×5 k-mesh, bands at 4 k-points): 9 s on 4 vCPUs (AMD EPYC).", "Our DFT code, r²SCAN DFPT permittivity and Born charges with their ground state, stopped by an error (8 atoms, 75 k-points): 20 s on 16 vCPUs (AMD EPYC).", "Our DFT code, HSE06 DFPT permittivity and Born charges with their ground state (8 atoms, 75 k-points): 19 min on 32 vCPUs (AMD EPYC).", "Our DFT code, r²SCAN DFPT Γ-point phonons with their ground state (8 atoms, 75 k-points): 11 min on 16 vCPUs (AMD EPYC).", "pydefect, finite-size charge corrections, 6 runs: 2 s each on 4 vCPUs, summing to 12 s.", "Its runs, timed or not, include those on the perfect crystal, and the semilocal search for the defect's structures."]}}